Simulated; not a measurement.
{"formula": "Sr7Zr(BO3)6", "space_group": "R-3", "property": "Seebeck coefficient against doping and temperature", "of": {"carriers": "holes"}, "method": {"name": "Boltzmann equation at a constant relaxation time, on HSE06's bands with spin–orbit coupling, as our own script fitted them to its levels and r²SCAN's", "program": "The DFT code and BoltzTraP2 26.3.1", "known_error": "In our only tests with gaps over 1 eV in r²SCAN, on three oxides and TiCoSb, whose gaps reach 2.2 eV, it fell short of all 14 measured coefficients, typically by a third."}, "notes": ["BoltzTraP2 interpolated the bands from 48 k-points that symmetry leaves distinct, and misses further points near the edges by about 2 meV.", "Each mass is that of one parabolic band with as many holes and the same conductivity or Seebeck coefficient.", "The values without an axis are for grains of all orientations side by side.", "While one sign of carrier conducts, the coefficient depends on how the relaxation time changes with energy, and not on its length. The second set of values has scattering in proportion to the density of states, which in doped crystals missed measurements by more, nearly always falling short, and sometimes had the wrong sign.", "Doping only moves the Fermi level in the static crystal's bands, which is crude at 10²¹ per cm³. Phonon drag and polarons are left out, and whether the crystal can be so doped or so heated isn't calculated.", "The remaining notes are on the crystal's structure and ground state.", "The gap in r²SCAN is typically 20 to 30% too narrow, by our tests."], "caution": "Some of these results are doubtful; see the notes after them.", "values": {"net_doping_per_cm3": [1e+18, 1e+19, 1e+20, 1e+21], "seebeck_coefficient_microvolt_per_K": {"300 K": [763, 564, 365, 162], "600 K": [812, 614, 416, 217], "900 K": [848, 649, 451, 253]}, "seebeck_coefficient_with_scattering_by_density_of_states_microvolt_per_K": {"300 K": [766, 568, 369, 164], "600 K": [810, 611, 412, 213], "900 K": [853, 655, 456, 259]}, "seebeck_coefficient_by_axis_microvolt_per_K": {"a": {"300 K": [767, 568, 369, 167], "600 K": [823, 625, 426, 229], "900 K": [860, 661, 463, 265]}, "c": {"300 K": [760, 561, 362, 157], "600 K": [803, 605, 406, 206], "900 K": [836, 637, 439, 240]}}, "conductivity_over_relaxation_time_1e18_per_ohm_m_s": {"300 K": [0.003, 0.03, 0.29, 2.7], "600 K": [0.0018, 0.018, 0.18, 1.7], "900 K": [0.0013, 0.013, 0.13, 1.2]}, "conductivity_over_relaxation_time_by_axis_1e18_per_ohm_m_s": {"a": {"300 K": [0.002, 0.02, 0.2, 1.8], "600 K": [0.0013, 0.013, 0.13, 1.2], "900 K": [0.00096, 0.0096, 0.096, 0.91]}, "c": {"300 K": [0.005, 0.05, 0.49, 4.4], "600 K": [0.0029, 0.029, 0.29, 2.6], "900 K": [0.002, 0.02, 0.2, 1.8]}}, "fermi_level_below_the_valence_band_top_eV": {"300 K": [-0.19, -0.13, -0.07, 0.0], "600 K": [-0.42, -0.3, -0.18, -0.05], "900 K": [-0.66, -0.48, -0.31, -0.12]}, "conductivity_mass_in_electron_masses": {"300 K": [9.5, 9.5, 9.6, 11], "600 K": [15, 15, 16, 17], "900 K": [22, 22, 22, 23]}, "seebeck_mass_in_electron_masses": {"300 K": [8.0, 8.0, 7.9, 6.8], "600 K": [5.9, 5.9, 5.9, 5.5], "900 K": [5.2, 5.2, 5.2, 5.0]}, "highest_power_factor_over_relaxation_time_1e10_W_per_m_K2_s": {"300 K": 7.3, "600 K": 7.8, "900 K": 7.8}, "doping_at_that_power_factor_per_cm3": {"300 K": 7e+20, "600 K": 1e+21, "900 K": 1e+21}, "seebeck_coefficient_at_that_power_factor_microvolt_per_K": {"300 K": 196, "600 K": 217, "900 K": 253}, "gap_of_these_bands_eV": 5.86}, "structure": {"cell": {"a": 12.511, "c": 9.448}, "sites": [["Sr", "3a", 0, 0, 0], ["Sr", "18f", 0.0415, 0.4618, 0.3177], ["Zr", "3b", 0, 0, 0.5], ["B", "18f", 0.055, 0.1997, 0.2426], ["O", "18f", 0.0093, 0.7441, 0.7973], ["O", "18f", 0.0423, 0.1575, 0.3837], ["O", "18f", 0.0501, 0.8678, 0.1564]], "relaxed_in": "r²SCAN", "starting_structure": "a calculated one from the Materials Cloud three-dimensional crystals database, as copied in the data set Massive Atomic Diversity"}, "ground_state": {"method": "r²SCAN", "program": "dft", "energy_above_hull_meV_per_atom": 0, "magnetic_order": "none"}, "notes_on_the_results": {"notes": ["The holes are so heavy that they may hop rather than move in bands, which the calculation assumes.", "The bands are r²SCAN's, corrected by a fit to HSE06's own levels at 36 k-points. Near the edges the fit misses a point that is left out of it by about 2 meV, on average.", "The bands have a gap of 5.86 eV, against a gap of 4.69 eV in r²SCAN with spin–orbit coupling.", "Within 0.3 eV of their top, the valence bands have maxima at a point near k = (0.05, 0.5, 0.15) (one valley), at the zone-boundary point k = (0, 1, 0.5) (one valley, 0.03 eV lower), at Γ (one valley, 0.11 eV lower), at a point near k = (0, 0, 0.45) (2 valleys, 0.13 eV lower) and further off at other points. Here k is in the reciprocal axes of the conventional cell. Valleys with a barrier of under 15 meV between them count as one.", "The highest power factor is sought among the dopings of 10¹⁷ to 10²¹ per cm³ that give the coefficient the carriers' own sign, and leave the Fermi level within 0.5 eV of the gap. At 600 and 900 K it is still rising at one of those limits."]}, "run_times": {"this_property": ["r²SCAN+SOC single point with band energies, 3 runs (32 atoms, 3×3×3 k-mesh): from 16 s (bands at 6 k-points) to 61 s (bands at 65 k-points) on 16 vCPUs (AMD EPYC), summing to 1.8 min.", "Gaussian-process model of a hybrid's correction to the bands, 3 runs: 1 to 2 s each on 4 vCPUs (AMD EPYC), summing to 5 s.", "HSE06+SOC single point with band energies, 5 runs (32 atoms, 3×3×3 k-mesh, bands at 6 k-points, light settings): 3.9 to 5.1 min each on 16 vCPUs (AMD EPYC), summing to 21 min.", "BoltzTraP2, band interpolation and Boltzmann transport (32 atoms, 21 bands, 48 irreducible k-points): 6 s on 4 vCPUs (AMD EPYC).", "BoltzTraP2, band interpolation and search for valleys (32 atoms, 21 bands, 48 irreducible k-points): 3 s on 4 vCPUs (AMD EPYC).", "Together these used 6.2 vCPU-hours."]}}